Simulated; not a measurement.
{"formula": "NiP2", "space_group": "C2/c", "property": "an insulator's quasiparticle gap, as photoemission measures it", "method": {"name": "G₀W₀, starting from the crystal as relaxed in r²SCAN", "program": "dft", "settings": {"start": "HSE06"}, "as_run": ["G₀W₀ from HSE06, by the DFT code, on the structure that r²SCAN relaxed in the DFT code, with the screening's full dependence on frequency and without spin–orbit coupling or phonons."], "by_quantity": ["band gap, least direct gap: G₀W₀ from HSE06"], "in_general": "One step of many-body perturbation theory corrects a starting functional's band edges for screened exchange and correlation. Excitons, phonons and spin–orbit coupling, which usually lower absorption edges, are left out. Started from r²SCAN it averaged 0.1 eV above 24 simple solids' measured gaps, and started from HSE06 0.3, scattering by 0.2. Those tests extrapolated the basis, where this calculation takes the DFT code's correction for it, and their errors needn't hold where compact d or f levels form a band edge. The DFT code calculates the quasiparticle levels. Our own scripts extrapolate them in k-points, apply the DFT code's correction for the incomplete basis, interpolate the corrections onto the crystal's denser bands, and for heavy atoms may estimate spin–orbit coupling from its effect in r²SCAN."}, "notes": ["G₀W₀ from HSE06, by the DFT code, on the structure that r²SCAN relaxed in the DFT code, with the screening's full dependence on frequency and without spin–orbit coupling or phonons."], "caution": "Some of these results are doubtful; see the notes after them.", "structure": {"cell": {"a": 6.472, "b": 5.574, "c": 5.596, "beta": 119.16}, "sites": [["Ni", "4c", 0.25, 0.25, 0], ["P", "8f", 0.1953, 0.115, 0.3332]], "relaxed_in": "r²SCAN", "starting_structure": "a measured one from the Crystallography Open Database"}, "values": {"band_gap_by_G₀W₀_from_HSE06_in_eV": 0.97, "least_direct_gap_by_G₀W₀_from_HSE06_in_eV": 1.0, "excess_of_the_least_direct_gap_over_the_band_gap_by_G₀W₀_from_HSE06_in_eV": 0.03}, "notes_on_the_results": {"notes": ["Band gap by G₀W₀: 0.97 eV, indirect, from a point near k = (0.5, 0.02, −0.57) to a point near k = (0.5, 0, −0.62). At their nearest, the two edges' k-points lie 0.08 Å⁻¹ apart. The least direct gap is 1.00 eV, at a point near k = (0.51, 0.01, −0.61). Other k-points, in another valley or along a flat band, lie so near an edge in energy that whether the gap is direct is too close to tell. Taken at face value, the valence band is 0.06 eV lower at a point near k = (0.37, 0, −0.33) than at a point near k = (0.5, 0.02, −0.57). In r²SCAN the valence-band top is at a point near k = (0.45, 0.22, −0.44), where G₀W₀'s band is too near its own top to tell which is higher. Here k is in the reciprocal axes of the conventional cell.", "In HSE06, G₀W₀'s two edge states lie 1.29 eV apart. That is about 0.3 eV more than HSE06's gap, either because they aren't both HSE06's own band edges or because the figure is interpolated. With bare exact exchange in place of HSE06's exchange and correlation they would lie 7.9 eV apart, so screening takes back 7.0 eV. The quasiparticles' weights Z are 0.72 at the top and 0.80 at the bottom.", "Convergence: 288 k-points, with the screening and the empty bands cut off at 100 eV, give an unconverged 0.35 eV between the final edge states. Extrapolating the mesh, from 144 and 288 points, changes that by 0.00 eV. The DFT code's own correction for the incomplete basis, taken from two further runs on that finer mesh, one without it and one with it and with the program's own choice of bands and screening cutoff, changes those states' separation by +0.62 eV. An edge lies between the mesh's points, where the correction is interpolated. The numerical error is about ±0.28 eV, mostly from the basis. That error's share from the basis isn't measured for this crystal, but is taken as 40% of the correction, and at least 0.25 eV.", "The compact d levels of Ni converge very slowly with the basis in GW, so where they form a band edge, the gap rests on the DFT code's correction for that basis, and may be off by a few tenths of an eV. If the gap lies between d levels of Ni, it is among the least sure in GW, and two starts can differ by over 0.5 eV."], "on_the_method": {"caveats": ["The compact d levels of Ni converge very slowly with the basis in GW, so where they form a band edge, the gap rests on the DFT code's correction for that basis, and may be off by a few tenths of an eV.", "An edge lies between the mesh's points, where the correction is interpolated. The numerical error is about ±0.28 eV, mostly from the basis. That error's share from the basis isn't measured for this crystal, but is taken as 40% of the correction, and at least 0.25 eV."], "uncertainty_of_the_calculation": {"band gap": "0.28 eV"}}}, "run_times": {"this_calculation": ["G₀W₀@HSE06 quasiparticle energies with their ground state (6 atoms, 75 k-points, 228 bands, 100 eV screening cutoff): 45 s on 4 vCPUs (Intel Xeon).", "G₀W₀@HSE06 quasiparticle energies with their ground state (6 atoms, 144 k-points, 228 bands, 100 eV screening cutoff): 44 s on 16 vCPUs (AMD EPYC).", "G₀W₀@HSE06 quasiparticle energies with their ground state (6 atoms, 288 k-points, 228 bands, 100 eV screening cutoff): 38 s on 60 vCPUs (AMD EPYC).", "r²SCAN single point with band energies, 2 runs (6 atoms, 240 k-points): 9 s (bands at 56 k-points) and 9 s (bands at 77 k-points) on 4 vCPUs (Intel Xeon).", "G₀W₀@HSE06 quasiparticle energies without the basis correction, with their ground state (6 atoms, 288 k-points, 228 bands, 100 eV screening cutoff): 4.6 min on 16 vCPUs (Intel Xeon).", "G₀W₀@HSE06 quasiparticle energies with the basis correction, with their ground state (6 atoms, 288 k-points, 157 bands, 100 eV screening cutoff): 3.4 min on 16 vCPUs (Intel Xeon).", "Together these used 3.0 vCPU-hours."]}}